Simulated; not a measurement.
{"material": "amorphous Fe₈₄P₁₆", "nominal_atomic_percent": {"Fe": 84.0, "P": 16.0}, "how_its_cells_were_made": "The learned potential PET-OMat-S 1.0 cooled 4 melts of about 100 atoms (starting temperature 1500 to 1700 K) at 17 to 19 K/ps, with its pressure corrected to DFT's, to 45% of their starting temperature, and then to 300 K in a few ps. VASP, in r²SCAN at one k-point, with collinear spin from a ferromagnetic start, then relaxed each glass's atoms and volume at 0 K. So fast a quench leaves more disorder than a real glass has, and the composition may really crystallise or unmix.", "cell": "Number 2 of 4. One cell's values scatter about the glass's.", "atoms_in_the_cell": {"Fe": 84, "P": 16}, "structure": {"method": "A learned potential's quench, relaxed in r²SCAN by VASP.", "cubic_cell_side_angstrom": 10.63, "positions_angstrom": {"Fe": [[2.91, 7.52, 5.92], [4.95, 6.19, 9.46], [1.37, 2.8, 8.83], [3.5, 3.82, 9.61], [1.81, 5.29, 2.77], [0.81, 4.25, 6.34], [5.22, 3.5, 5.66], [8.6, 7.78, 1.96], [10.11, 9.5, 7.94], [8.16, 5.07, 8.79], [7.11, 6.83, 0.22], [1.98, 0.99, 4.62], [5.78, 5.32, 1.55], [2.33, 9.73, 0.16], [6.81, 5.96, 6.6], [1.94, 3.15, 1.29], [6.26, 7.37, 2.64], [0.95, 10.16, 2.92], [7.52, 3.5, 6.9], [3.26, 8.23, 9.07], [7.47, 9.42, 7.71], [4.76, 0.89, 4.88], [7.72, 2.64, 9.2], [4.61, 7.86, 0.82], [7.98, 4.14, 0.65], [5.55, 8.16, 5.02], [0.85, 9.7, 5.56], [9.23, 5.38, 6.49], [7.12, 10.22, 5.28], [4.87, 0.09, 0.59], [5.72, 5.67, 4.23], [3.16, 10.1, 6.62], [3.48, 2.7, 3.64], [8.06, 5.48, 2.58], [10.24, 4.05, 1.84], [7.22, 2.0, 5.03], [10.59, 7.41, 6.06], [4.39, 10.43, 8.81], [7.14, 0.72, 2.99], [0.75, 7.73, 9.41], [8.62, 2.74, 3.02], [9.15, 7.23, 8.19], [0.73, 1.21, 0.41], [9.49, 3.0, 5.42], [9.89, 1.16, 9.01], [2.04, 7.28, 1.04], [3.84, 7.04, 3.14], [6.64, 2.0, 0.95], [5.87, 8.79, 9.69], [1.32, 7.77, 3.59], [8.62, 8.77, 10.07], [9.15, 10.34, 1.94], [3.52, 1.97, 7.66], [10.01, 5.24, 4.11], [9.79, 8.77, 3.85], [1.1, 5.22, 0.22], [8.06, 7.11, 4.76], [5.48, 4.02, 8.03], [2.99, 1.46, 10.23], [0.09, 8.58, 1.26], [8.98, 1.73, 0.69], [7.13, 0.3, 9.64], [9.77, 3.27, 7.8], [9.49, 6.18, 10.63], [0.29, 5.4, 8.49], [4.98, 7.92, 7.41], [5.25, 1.99, 9.52], [6.17, 3.35, 3.16], [10.05, 3.56, 10.11], [3.2, 4.97, 4.91], [6.87, 9.42, 1.12], [1.71, 0.09, 8.6], [9.64, 0.7, 4.49], [8.55, 1.1, 6.99], [4.36, 2.92, 1.15], [0.58, 1.43, 6.7], [3.13, 9.42, 4.37], [3.01, 4.59, 7.43], [0.91, 3.15, 4.09], [7.68, 4.48, 4.74], [2.84, 0.82, 2.16], [6.09, 1.48, 7.28], [5.13, 9.63, 2.96], [3.52, 5.41, 0.81]], "P": [[2.56, 6.03, 9.29], [2.99, 9.02, 2.18], [2.67, 2.92, 5.76], [0.03, 9.92, 10.13], [5.03, 1.33, 2.61], [5.38, 9.99, 6.66], [6.93, 7.22, 8.52], [1.59, 8.61, 7.45], [9.11, 9.38, 6.0], [1.36, 6.0, 5.01], [4.61, 5.91, 6.34], [7.44, 9.12, 3.37], [0.06, 1.68, 2.53], [10.51, 6.38, 2.06], [4.09, 4.68, 2.89], [5.9, 4.1, 10.26]]}}, "density": {"method": "The volume that VASP's r²SCAN gave after the learned potential's quench.", "known_error": "Against 31 measured amorphous metals it was 3% high on average, and its root-mean-square error in a change was 9%.", "g_per_cm3": 7.17}}